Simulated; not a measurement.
{"formula": "Dy2HfS5", "space_group": "Pnma", "property": "Bader charges", "method": {"name": "r²SCAN, with Bader's analysis of the density", "program": "our DFT code", "known_error": "In our tests on ten compounds of lanthanides with 4f in the core, our DFT code's charge on the lanthanide was 0.03 to 0.08 e higher than VASP's, and no other element's differed by more."}, "notes": ["Sites are numbered by element in the order of the structure's list, and are given only where an element's atoms differ by 0.05 e or more.", "A Bader charge is not an oxidation state: in a salt it's usually smaller, and in an alloy it also counts how the atoms share the space.", "Our own script averages the atoms' charges, and gives any maximum of the density on a bond between two like atoms of a non-metal or metalloid to those atoms.", "The values leave out spin–orbit coupling.", "The remaining notes are on the crystal's structure and ground state.", "Dy is calculated as trivalent, with its 4f electrons held in the core, so their moment and levels are left out. Its PAW file is pslibrary's, regenerated with an added f projector that was set by agreement with VASP.", "The gap in r²SCAN is typically 20 to 30% too narrow, by our tests.", "The ground state's values with spin–orbit coupling are our DFT code's without it, plus the changes that VASP finds in r²SCAN, since our DFT code can't add it with our PAW files that hold 4f electrons in the core."], "values": {"mean_charges_e": {"Dy": 1.97, "Hf": 2.25, "S": -1.24}, "charges_of_unlike_sites_e": {"S1": -1.28, "S2": -1.28, "S3": -1.25, "S4": -1.19}, "mean_basin_volumes_Å3": {"Dy": 15.2, "Hf": 12.1, "S": 23.7}}, "structure": {"cell": {"a": 11.524, "b": 7.719, "c": 7.243}, "sites": [["Dy", "8d", 0.1787, 0.0026, 0.0218], ["Hf", "4c", 0.4946, 0.25, 0.0751], ["S", "4c", 0.2073, 0.25, 0.3105], ["S", "4c", 0.3188, 0.25, 0.8324], ["S", "4c", 0.4966, 0.25, 0.4473], ["S", "8d", 0.0936, 0.0358, 0.6605]], "relaxed_in": "r²SCAN", "starting_structure": "a calculated one from the Materials Project"}, "ground_state": {"method": "r²SCAN", "program": "our DFT code", "energy_above_hull_meV_per_atom": 5, "magnetic_order_without_4f_moments": "none"}, "run_times": {"this_property": ["Our DFT code, r²SCAN single point with Bader charges (32 atoms, 72 k-points): 26 s on 16 vCPUs (AMD EPYC)."]}}